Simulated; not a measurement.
{"property": "adsorption energy", "adsorbate": "Ru(EtCp)2", "adsorbate_name": "bis(ethylcyclopentadienyl)ruthenium", "adsorbate_formula": "C14H18Ru", "surface": "bare anatase TiO₂(101)", "series": ["Adsorption of compounds of Ru on bare anatase TiO₂(101), changing the ligands", "Adsorption of Ru(EtCp)2 on bare oxides, changing the oxide"], "definition": "The energy of the slab with one adsorbate, less those of the relaxed clean slab and the free adsorbate, so that a negative one means binding. It has no zero-point, thermal or spin–orbit term.", "method": "Plane-wave PAW DFT, with a dipole correction and Gaussian smearing of 0.01 eV, extrapolated to none. r²SCAN+rVV10 relaxed the slabs at a cutoff of 570 eV with the Γ point. rev-vdW-DF2, RPBE-D3 and HSE06-D3 are self-consistent single points on those structures, at 510 eV. D3 is the dftd3 library's, with zero damping for RPBE and Becke–Johnson damping for HSE06. The free adsorbate is in a box, at Γ, relaxed from a conformer that the learned potential OrbMol chose. The DFT code's cutoffs are the middle of a smooth edge, and its single points have its search for lower electronic states. The slab's runs have no spin, and that with the adsorbate was tested for a magnetic state. This state may have a partly filled band, so it and the clean slab also had single points with a Γ-centred 3×3 mesh. Those move its energy in r²SCAN+rVV10 only by 0.00 eV, and the first mesh's values are kept.", "slab": "The slab was cut from the bulk crystal, with 4 corrugated layers, of which the lowest is held. Its back is bare and relaxed. Its pattern was then repeated in a wider cell. Its cell has 160 O and 80 Ti, and one adsorbate on one side, which is 0.52 per nm².", "search": "The learned potential PET-MAD with D3 and another learned potential proposed poses from 240 starts and 48 further moves. DFT took a few steps in 14 trials, and went on to relax 5. The search was for the whole molecule, and didn't look for its reactions, whose products may lie much lower. A further search with PET-MAD, from 80 more starts, let the molecule's ligands slip on its metal, and DFT's trials include its best whole poses. Starts were put in contact, so a barrier may lie between the gas and a structure here.", "known_errors": "Against 25 measured energies of small molecules on bare MgO, TiO₂ and ZnO, r²SCAN+rVV10 passed our check. It missed them by 0.12 eV on average (20% of their mean), always binding too strongly, and changes between like cases by 0.08 eV (23%). The other methods' errors in the energies were 9% in rev-vdW-DF2, 17% in RPBE-D3, 24% in HSE06-D3 and 19% in ωB97M-V. None of those adsorbates had Ru, so this case counts as unchecked. In 76 adsorptions of molecules on silicon and, less often, its oxide and nitride, mostly weak ones, the mean differences from our values corrected to CCSD(T) were 8% (0.05 eV) for r²SCAN+rVV10, 10% for rev-vdW-DF2, 12% for ωB97M-V, 15% for RPBE-D3 and 17% for HSE06-D3. In 70 random cases, two searches that were at least as thorough as this one differed by over 0.05 eV in five (by up to 1.2 eV, or about 50%), and in a sixth only one of them found a minimum with the molecule whole. So a lower structure is missed in a few per cent or more. In 25 cases, 1.3 to 2 times the area moved the energy by 0.02 eV on average (1%), and 0.19 at most. In 27 cases on nine crystalline faces, a slab half as thick again moved it by 0.01 eV on average (1%) and 0.08 at most, but on rutile TiO₂(110) the thickness moved it by up to 0.3 eV (12%).", "doubts": ["Some of these results are doubtful; see the notes after them."], "adsorption_energy_eV": {"r²SCAN+rVV10": -0.99, "rev-vdW-DF2": -0.76, "RPBE-D3": -1.03, "HSE06-D3": -1.22}, "agreement": "The 4 functionals agree on the sign. They span 0.46 eV, or 46% of r²SCAN+rVV10's value.", "log10_of_the_desorption_rate_per_s": {"about": "Only an estimate, which takes the binding energy for the barrier. Its prefactor of 1e16 per second is assumed, and could be off by two or three powers of ten. Each 0.1 eV of error in the energy is about another, and r²SCAN+rVV10 mostly binds too strongly, so the true rate is probably higher, and may lie outside the range. A reaction may come first.", "150 °C": {"r²SCAN+rVV10": 4, "range_over_the_functionals": [1, 7]}, "300 °C": {"r²SCAN+rVV10": 7, "range_over_the_functionals": [5, 9]}}, "in_r²SCAN+rVV10": {"geometry": {"about": "A bond here is a distance within 0.4 Å of the sum of two covalent radii, or 0.3 Å with H, and a partial one within about 0.7 Å.", "binding": "Its H is near enough to the surface's Ti for a long or partial bond.", "bonds_to_the_surface": {"adsorbate H (which had bonds to 1 C) to surface Ti (which had bonds to 5 O)": {"ang": [2.4], "bond_index_ICOBI": [0.03]}}, "height_of_its_lowest_C_over_the_outermost_O_ang": 2.05, "its_most_changed_bonds_free_and_adsorbed_ang": {"Ru–C": [[2.188, 2.176], [2.178, 2.172], [2.177, 2.183], [2.188, 2.183]]}, "largest_move_in_the_slab_but_for_H_ang": {"Ti": 0.04}, "shortest_distance_to_its_periodic_images_ang": 5.27}, "parts_of_the_energy_eV": {"straining_the_slab": 0.03, "straining_the_adsorbate": 0.06, "between_its_periodic_images_without_the_slab": 0.0, "joining_the_two_in_those_shapes": -1.08}, "rVV10's_term_within_the_whole_eV": -0.66, "bader_charges_e": {"net_on_the_adsorbate's_atoms": 0.05, "at_its_closest_bonds_before_and_after": {"adsorbate H (which had bonds to 1 C)": [-0.01, -0.06], "surface Ti (which had bonds to 5 O)": [2.3, 2.3]}}, "dipole_of_the_free_adsorbate_debye": 0.55, "shift_of_the_vacuum_level_on_adsorption_eV": -0.28, "other_relaxed_structures": [{"binding": "Its C is near enough to the surface's Ti for a long or partial bond.", "closest_bonds": ["adsorbate C (which had bonds to 2 C, 1 H and 1 Ru) to surface Ti (which had bonds to 5 O), 2.82 Å"], "energy_from_the_same_zero_eV": -0.94}, {"binding": "1 of its C is bonded to 1 Ti of the surface.", "closest_bonds": ["adsorbate C (which had bonds to 2 C, 1 H and 1 Ru) to surface Ti (which had bonds to 5 O), 2.69 Å"], "energy_from_the_same_zero_eV": -0.93}], "structure": {"about": "In Å, from the slab's nearest atom, with z along the outward normal.", "cell_ang": [[15.273, 0.0, 0.0], [-6.36, 12.664, 0.0], [0.0, 0.0, 37.0]], "adsorbate": ["Ru -2.75 1.76 4.55", "C -1.06 1.47 5.88", "C -0.76 0.87 4.61", "C -0.44 -0.58 4.39", "C -0.63 -1.03 2.95", "C -0.78 1.92 3.63", "C -1.09 3.15 4.29", "C -1.26 2.87 5.68", "H -1.12 0.95 6.82", "H 0.59 -0.77 4.70", "H -1.08 -1.18 5.05", "H -1.63 -0.77 2.58", "H -0.48 -2.10 2.83", "H 0.13 -0.52 2.34", "H -0.57 1.81 2.58", "H -1.18 4.11 3.81", "H -1.51 3.59 6.45", "C -4.76 2.19 5.27", "C -4.64 2.64 3.92", "C -4.84 4.04 3.44", "C -6.25 4.29 2.91", "C -4.37 1.48 3.12", "C -4.30 0.34 3.97", "C -4.54 0.78 5.31", "H -4.96 2.82 6.13", "H -4.63 4.73 4.27", "H -4.10 4.27 2.67", "H -7.01 4.10 3.67", "H -6.49 3.60 2.09", "H -6.37 5.33 2.58", "H -4.31 1.44 2.04", "H -4.12 -0.68 3.65", "H -4.56 0.15 6.19"], "nearest_atoms_of_the_slab": ["Ti 0.00 0.00 0.00", "O 1.08 1.20 0.86", "O -6.58 1.22 0.84", "O -4.12 1.09 -0.54", "O 1.07 -1.64 0.17", "O -4.54 3.43 0.18", "O -7.35 5.97 0.18", "O -4.52 6.26 0.87", "O -6.92 3.63 -0.57", "Ti -5.61 5.07 0.01", "O -0.96 -3.88 0.86", "Ti -2.80 2.54 0.01", "O -1.74 0.90 0.20", "O -3.77 -1.33 0.86", "O -1.73 3.74 0.88", "Ti -5.77 2.08 -0.58", "O -9.36 3.73 0.85", "O -1.32 -1.45 -0.54", "Ti -2.97 -0.46 -0.55", "Ti -8.58 4.61 -0.56", "Ti -0.17 -3.00 -0.56", "O 0.72 3.62 -0.54"]}}, "orbital_levels_from_the_vacuum_eV": {"about": "A thin slab's edges differ from a thick crystal's, and may be those of either face. An empty level within 1.2 eV of the vacuum is left out.", "r²SCAN+rVV10": {"clean_slab_over_the_whole_zone": {"highest_filled": -7.74, "lowest_empty": -5.0}, "free_adsorbate": {"highest_filled": -4.68}, "with_the_adsorbate_on_the_mesh": {"highest_filled": -4.76, "lowest_empty": -4.72, "shares_of_those_on_the_adsorbate": [0.99, 0.01]}}, "HSE06": {"clean_slab_over_the_whole_zone": {"highest_filled": -8.47, "lowest_empty": -4.59}, "free_adsorbate": {"highest_filled": -5.44}, "with_the_adsorbate_on_the_mesh": {"highest_filled": -5.47, "lowest_empty": -4.38, "shares_of_those_on_the_adsorbate": [1.0, 0.0]}}}, "notes_on_the_results": {"doubts": ["With the adsorbate the slab has little or no gap in r²SCAN+rVV10, so the energy may depend more than usual on the cell, the mesh and the functional."]}, "runs_below": "They are those on the slab with its adsorbate, and any that ran out of memory. The references' had like inputs, and are left out with their warnings. The first steps were stopped after six on purpose, which the DFT code can call a failure.", "run_times": ["run in the DFT code that needed more memory, 12 runs: 72 to 563 s each on 8 vCPUs (AMD EPYC, Intel Xeon).", "relaxations with a learned potential, and not DFT (273 atoms): 48 s on one shared H100.", "search for poses with the learned potential PET-MAD-S 1.6.0 and D3, 2 runs (273 atoms): 5,547 to 5,693 s each on 16 vCPUs (AMD EPYC).", "r²SCAN+rVV10 first steps from several poses in the DFT code, 4 runs (273 atoms): 438 to 1,767 s each on 16 vCPUs (AMD EPYC, Intel Xeon).", "r²SCAN+rVV10 relaxation, 6 runs (273 atoms): 269 to 1,196 s each on 16 vCPUs (AMD EPYC).", "run in the DFT code that needed more memory, 2 runs: 417 to 496 s each on 16 vCPUs (AMD EPYC).", "r²SCAN+rVV10 single point, 3 runs (273 atoms): 448 to 1,233 s each on 32 vCPUs (AMD EPYC, Intel Xeon).", "r²SCAN+rVV10 single point (273 atoms): 1,007 s on 16 vCPUs (AMD EPYC).", "rev-vdW-DF2 and RPBE single points (273 atoms): 218 s on 8 vCPUs (Intel Xeon).", "HSE06 single point (273 atoms): 1,432 s on 16 vCPUs (AMD EPYC)."]}